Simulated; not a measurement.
{"material": "amorphous Al₀.₇Si₀.₃O₁.₆₅ on Ge", "family": "amorphous insulators on silicon, germanium and other cubic channels", "design": {"channel": "Ge", "host": "Al", "guest": "Si", "share": 0.3, "nitrogen": 0}, "what": "one periodic stack of amorphous Al₀.₇Si₀.₃O₁.₆₅ and Ge(001), with two interfaces", "formula": "Al40Ge88O110Si17", "method": "A stack is periodic, with two abrupt interfaces on Ge(001), and has no native oxide, interlayer, hydrogen or fixed charge. The insulator has just enough extra anions to take the electrons of the faces' cut bonds. The insulator was melted and quenched between the faces by the learned potential PET-MAD, with every mass set to 25 u, under restraints that keep the channel whole, its back bonds free of anions, the anions apart and the film unpolarised. Then r²SCAN relaxed it for up to about eight steps at one k-point, with the channel's inner planes held, and lined up the two sides by the potentials at their atoms. The insulator's edges are medians over 6 cells of the glass alone, which PET-MAD quenched and r²SCAN relaxed. They are from PBE0 with 1/ε∞ of exact exchange, in one snapshot of PET-MAD's zero-point and 300 K vibrations. The channel's edges are HSE06's at r²SCAN's lattice, with the valence edge raised as spin–orbit coupling raises r²SCAN's. The code is our DFT code, but for the channel's lattice and spin–orbit shift and the glass's ε∞, which are VASP's.", "check_against_measurements": {"summary": "This method failed its check, against internal photoemission from one group on 12 channels and photoemission from seven groups on silicon. Between channels, a change in the insulator's conduction edge over the channel's valence edge was 0.68 eV off (root mean square), where 0.5 was allowed and predicting no change gives 0.70. A change of insulator was 0.69 eV off for electrons, against 0.64, and 0.87 for holes, against 0.92. Without silica, both were about twice as far off as predicting no change. Against internal photoemission, the conduction edges of insulators other than silica lay 0.5 eV too low on silicon, on average, and 0.5 eV too high on germanium. Barriers for holes were 0.7 eV too high on average, and Al₂O₃'s and HfO₂'s on silicon 0.9 to 2.3 eV too high. Nine of the alloy channels weren't compared, SiGe among them. The channel's gap, which the barrier for electrons subtracts, is unchecked, as are the density, the permittivity and the bonds.", "properties": {}}, "caveats": ["The potential feels no long-range field, and it sets where the ions near the interface end up, and so the interface's dipole. Melting eight pairs again in r²SCAN moved their mean barriers by up to 0.7 eV, and the standard errors leave that out.", "A stack has a gap if r²SCAN gives it over 0.3 eV at its one k-point. The others are averaged in, and the mean is unsound if they are the majority.", "By our own rule, a cell is partly crystallised if its cations' strongest Bragg peak is over half a perfect crystal's. Glassy ones have 0.15 to 0.4 of it, and some lie between.", "The hybrid's gaps of these glasses can miss those of real films by about 2 eV either way. Silica's is 9.9 eV against a measured 8.9 (Afanas'ev and Stesmans, 2000)."], "against_photoemission": "This very pair wasn't compared. In the check's Al₂O₃ on Ge, the insulator's conduction edge over the channel's valence edge is 0.58 eV above one group's measured value, and the barrier for holes is 0.48 eV above what follows from that group's gap of the insulator. This design may miss by another amount.", "this_stack": {"electron_barrier_ev": 3.314, "hole_barrier_ev": 3.933, "r2scan_gap_at_one_k_point_ev": 0.505}, "mean_of_all_stacks": {"electron_barrier_ev": 3.551, "hole_barrier_ev": 3.696, "percent_with_a_gap": 90.0}, "partly_crystallised": false, "strongest_bragg_peak_of_the_cations": 0.194, "mean_atom_of_the_channel_faces": {"bonds_to_insulator_anions": 1.938, "bonds_to_insulator_cations": 0.062, "bonds_along_the_face": 0.0, "share_with_under_four_bonds": 0.062}, "largest_force_left_ev_angstrom": 0.151, "quench_ps": 13.8, "structure_from_learned_potential": {"lattice_angstrom": [[11.361, 0.0, 0.0], [0.0, 11.361, 0.0], [0.0, 0.0, 33.185]], "sites_fractional": [["Ge", 0.9935, 0.9612, 0.4347], ["Ge", 0.2241, 0.2132, 0.4326], ["Ge", 0.0149, 0.523, 0.4193], ["Ge", 0.2356, 0.712, 0.4258], ["Ge", 0.5313, 0.0326, 0.4305], ["Ge", 0.7465, 0.247, 0.4299], ["Ge", 0.5059, 0.4918, 0.4316], ["Ge", 0.7614, 0.7643, 0.4303], ["Ge", 0.1322, 0.3683, 0.387], ["Ge", 0.3738, 0.1182, 0.3873], ["Ge", 0.13, 0.866, 0.3867], ["Ge", 0.3851, 0.6159, 0.3855], ["Ge", 0.6259, 0.3715, 0.3855], ["Ge", 0.8846, 0.1177, 0.3919], ["Ge", 0.6269, 0.8803, 0.388], ["Ge", 0.8637, 0.6293, 0.3827], ["Ge", 0.0008, 0.2459, 0.3452], ["Ge", 0.2496, 0.9963, 0.3437], ["Ge", 0.9987, 0.7511, 0.3424], ["Ge", 0.2544, 0.4965, 0.3431], ["Ge", 0.496, 0.2488, 0.3436], ["Ge", 0.7541, 0.003, 0.3448], ["Ge", 0.5015, 0.7534, 0.3446], ["Ge", 0.7458, 0.4965, 0.3421], ["Ge", 0.125, 0.125, 0.2996], ["Ge", 0.375, 0.375, 0.2996], ["Ge", 0.125, 0.625, 0.2996], ["Ge", 0.375, 0.875, 0.2996], ["Ge", 0.625, 0.125, 0.2996], ["Ge", 0.875, 0.375, 0.2996], ["Ge", 0.625, 0.625, 0.2996], ["Ge", 0.875, 0.875, 0.2996], ["Ge", 0.0, 0.0, 0.2568], ["Ge", 0.25, 0.25, 0.2568], ["Ge", 0.0, 0.5, 0.2568], ["Ge", 0.25, 0.75, 0.2568], ["Ge", 0.5, 0.0, 0.2568], ["Ge", 0.75, 0.25, 0.2568], ["Ge", 0.5, 0.5, 0.2568], ["Ge", 0.75, 0.75, 0.2568], ["Ge", 0.125, 0.375, 0.214], ["Ge", 0.375, 0.125, 0.214], ["Ge", 0.125, 0.875, 0.214], ["Ge", 0.375, 0.625, 0.214], ["Ge", 0.625, 0.375, 0.214], ["Ge", 0.875, 0.125, 0.214], ["Ge", 0.625, 0.875, 0.214], ["Ge", 0.875, 0.625, 0.214], ["Ge", 0.0, 0.25, 0.1712], ["Ge", 0.25, 0.0, 0.1712], ["Ge", 0.0, 0.75, 0.1712], ["Ge", 0.25, 0.5, 0.1712], ["Ge", 0.5, 0.25, 0.1712], ["Ge", 0.75, 0.0, 0.1712], ["Ge", 0.5, 0.75, 0.1712], ["Ge", 0.75, 0.5, 0.1712], ["Ge", 0.125, 0.125, 0.1284], ["Ge", 0.375, 0.375, 0.1284], ["Ge", 0.125, 0.625, 0.1284], ["Ge", 0.375, 0.875, 0.1284], ["Ge", 0.625, 0.125, 0.1284], ["Ge", 0.875, 0.375, 0.1284], ["Ge", 0.625, 0.625, 0.1284], ["Ge", 0.875, 0.875, 0.1284], ["Ge", 0.0024, 0.0021, 0.086], ["Ge", 0.2529, 0.2517, 0.0872], ["Ge", 0.995, 0.5035, 0.0849], ["Ge", 0.2554, 0.7506, 0.0859], ["Ge", 0.5041, 0.9939, 0.0849], ["Ge", 0.7567, 0.2495, 0.0822], ["Ge", 0.505, 0.496, 0.0855], ["Ge", 0.7435, 0.7572, 0.0835], ["Ge", 0.1287, 0.3775, 0.0464], ["Ge", 0.3834, 0.1294, 0.0469], ["Ge", 0.144, 0.8923, 0.0454], ["Ge", 0.3829, 0.6238, 0.0456], ["Ge", 0.6354, 0.3863, 0.0394], ["Ge", 0.8763, 0.1105, 0.0397], ["Ge", 0.626, 0.8819, 0.0357], ["Ge", 0.8719, 0.6353, 0.0415], ["Ge", 0.0342, 0.2253, 0.007], ["Ge", 0.2568, 0.031, 0.9973], ["Ge", 0.0184, 0.7624, 0.0079], ["Ge", 0.2311, 0.5275, 0.0053], ["Ge", 0.522, 0.2348, 0.0042], ["Ge", 0.7354, 0.0232, 0.9827], ["Ge", 0.5039, 0.732, 0.9978], ["Ge", 0.7314, 0.5387, 0.9937], ["Al", 0.3792, 0.091, 0.5055], ["Al", 0.5754, 0.0576, 0.8016], ["Si", 0.6709, 0.8119, 0.703], ["O", 0.1798, 0.9403, 0.7768], ["O", 0.489, 0.8758, 0.8947], ["O", 0.3117, 0.8074, 0.8661], ["Al", 0.1265, 0.0586, 0.5027], ["O", 0.5447, 0.5572, 0.6442], ["O", 0.0097, 0.8858, 0.6287], ["O", 0.241, 0.4134, 0.7595], ["O", 0.789, 0.5051, 0.9459], ["O", 0.1609, 0.6866, 0.7216], ["O", 0.5703, 0.7513, 0.7328], ["Al", 0.2616, 0.7989, 0.5905], ["Al", 0.7679, 0.265, 0.7788], ["O", 0.2583, 0.1505, 0.7715], ["Al", 0.2388, 0.1054, 0.588], ["Al", 0.4677, 0.5648, 0.8248], ["Si", 0.8848, 0.5681, 0.9157], ["Al", 0.0726, 0.5115, 0.5049], ["Al", 0.5328, 0.4108, 0.7403], ["O", 0.7107, 0.2445, 0.6545], ["O", 0.7806, 0.3056, 0.4768], ["Si", 0.2898, 0.2949, 0.7809], ["O", 0.1065, 0.132, 0.455], ["O", 0.7883, 0.8985, 0.6283], ["Al", 0.5532, 0.255, 0.6583], ["O", 0.0388, 0.9322, 0.4882], ["O", 0.9513, 0.191, 0.9018], ["O", 0.5382, 0.1866, 0.8288], ["Si", 0.9973, 0.3903, 0.7859], ["O", 0.251, 0.9506, 0.6062], ["O", 0.6591, 0.0783, 0.5946], ["Si", 0.514, 0.0243, 0.7063], ["Al", 0.347, 0.8462, 0.9216], ["O", 0.6148, 0.6336, 0.9797], ["O", 0.1837, 0.7964, 0.9309], ["O", 0.3866, 0.6932, 0.5962], ["O", 0.8298, 0.8516, 0.8166], ["Si", 0.2248, 0.7436, 0.6785], ["O", 0.8706, 0.3555, 0.8031], ["O", 0.8287, 0.283, 0.5778], ["O", 0.8365, 0.2612, 0.7284], ["O", 0.734, 0.8773, 0.9006], ["Si", 0.0561, 0.8657, 0.9231], ["Si", 0.6159, 0.948, 0.8905], ["Al", 0.8404, 0.8023, 0.871], ["O", 0.3386, 0.1411, 0.8895], ["O", 0.4331, 0.3162, 0.7738], ["Al", 0.1171, 0.0894, 0.7927], ["O", 0.1564, 0.6034, 0.8842], ["O", 0.3106, 0.7537, 0.4686], ["O", 0.143, 0.3312, 0.8948], ["O", 0.3081, 0.4716, 0.6295], ["O", 0.9627, 0.6298, 0.6795], ["Al", 0.4564, 0.8497, 0.841], ["O", 0.1724, 0.6908, 0.799], ["Al", 0.232, 0.2232, 0.8693], ["Al", 0.852, 0.4138, 0.5027], ["Al", 0.8274, 0.7697, 0.7719], ["O", 0.3137, 0.5582, 0.8286], ["Al", 0.3265, 0.9977, 0.7653], ["O", 0.6361, 0.3443, 0.7779], ["O", 0.8668, 0.6986, 0.6011], ["O", 0.3073, 0.2283, 0.4821], ["Si", 0.076, 0.2122, 0.663], ["O", 0.4127, 0.3607, 0.5354], ["O", 0.9838, 0.3269, 0.9715], ["O", 0.9764, 0.7429, 0.7587], ["O", 0.3088, 0.2469, 0.6087], ["Al", 0.9641, 0.3539, 0.5865], ["O", 0.1863, 0.7294, 0.6314], ["Al", 0.2048, 0.5322, 0.7904], ["O", 0.2726, 0.3054, 0.8281], ["Al", 0.7069, 0.2189, 0.5997], ["O", 0.733, 0.6492, 0.7787], ["Al", 0.0024, 0.3182, 0.9208], ["Si", 0.655, 0.5639, 0.6724], ["O", 0.1212, 0.6148, 0.4463], ["O", 0.7825, 0.5398, 0.5266], ["O", 0.149, 0.1388, 0.9833], ["O", 0.0548, 0.2612, 0.7731], ["O", 0.5704, 0.6722, 0.5444], ["O", 0.1156, 0.3549, 0.5968], ["Al", 0.3945, 0.5948, 0.639], ["O", 0.9546, 0.2861, 0.6515], ["O", 0.4051, 0.7526, 0.9588], ["O", 0.5011, 0.1172, 0.6708], ["O", 0.7732, 0.4812, 0.6626], ["O", 0.7463, 0.1183, 0.7967], ["Al", 0.237, 0.6861, 0.8485], ["O", 0.1398, 0.6625, 0.9964], ["O", 0.9603, 0.4744, 0.4665], ["O", 0.1865, 0.8797, 0.6889], ["Al", 0.8818, 0.5898, 0.6406], ["O", 0.5193, 0.4273, 0.8417], ["O", 0.5025, 0.5467, 0.7721], ["O", 0.719, 0.7386, 0.479], ["O", 0.5975, 0.5314, 0.4702], ["O", 0.4883, 0.0167, 0.48], ["Si", 0.0112, 0.0826, 0.8803], ["Al", 0.0998, 0.4651, 0.872], ["Al", 0.1257, 0.7963, 0.7618], ["O", 0.3885, 0.9707, 0.7193], ["O", 0.6494, 0.1453, 0.0012], ["O", 0.084, 0.4595, 0.8194], ["O", 0.1366, 0.119, 0.5488], ["O", 0.5123, 0.3532, 0.6943], ["O", 0.0101, 0.6481, 0.5264], ["O", 0.1171, 0.123, 0.8463], ["Al", 0.015, 0.6217, 0.7256], ["O", 0.0456, 0.1315, 0.7015], ["Al", 0.6495, 0.9503, 0.62], ["O", 0.1786, 0.3097, 0.67], ["Al", 0.8975, 0.5919, 0.5602], ["Al", 0.4372, 0.1134, 0.9264], ["O", 0.7093, 0.699, 0.6739], ["O", 0.006, 0.4885, 0.7509], ["Si", 0.3294, 0.3728, 0.4973], ["O", 0.3855, 0.1218, 0.5561], ["Al", 0.2956, 0.8453, 0.5088], ["O", 0.2374, 0.5158, 0.9531], ["Al", 0.9618, 0.1732, 0.7407], ["O", 0.5757, 0.0649, 0.748], ["O", 0.2654, 0.9913, 0.4951], ["O", 0.9249, 0.4979, 0.6018], ["Al", 0.0292, 0.8096, 0.5265], ["Al", 0.6589, 0.6227, 0.5064], ["O", 0.2081, 0.4418, 0.5037], ["O", 0.6128, 0.9571, 0.841], ["O", 0.9899, 0.6245, 0.9421], ["O", 0.968, 0.0555, 0.7764], ["O", 0.5076, 0.7105, 0.8273], ["O", 0.5844, 0.0622, 0.9177], ["O", 0.6039, 0.9236, 0.6808], ["O", 0.6355, 0.1439, 0.4408], ["Al", 0.1361, 0.9514, 0.6443], ["O", 0.5548, 0.2858, 0.6044], ["O", 0.3521, 0.6815, 0.6806], ["Si", 0.8967, 0.8466, 0.6041], ["O", 0.3872, 0.4176, 0.455], ["O", 0.4249, 0.9643, 0.8042], ["O", 0.4489, 0.2348, 0.9587], ["O", 0.1791, 0.8038, 0.5428], ["O", 0.7757, 0.8546, 0.7316], ["O", 0.1275, 0.1099, 0.6328], ["O", 0.9206, 0.8663, 0.5564], ["O", 0.9108, 0.0183, 0.8565], ["O", 0.985, 0.8556, 0.9662], ["O", 0.9771, 0.4167, 0.535], ["Al", 0.1454, 0.637, 0.9385], ["Al", 0.8221, 0.3228, 0.6761], ["Si", 0.6099, 0.6339, 0.7564], ["O", 0.4022, 0.8439, 0.5454], ["Si", 0.4945, 0.7613, 0.5704], ["Si", 0.2276, 0.3583, 0.6261], ["O", 0.8268, 0.6493, 0.8819], ["O", 0.989, 0.8134, 0.8853], ["O", 0.5636, 0.8395, 0.6017], ["O", 0.9562, 0.4511, 0.895], ["Al", 0.4304, 0.2616, 0.5751], ["O", 0.0828, 0.0032, 0.913], ["Al", 0.8494, 0.0091, 0.8099], ["O", 0.3433, 0.9907, 0.9523], ["O", 0.8925, 0.8435, 0.4379], ["O", 0.635, 0.5305, 0.7202], ["Si", 0.5306, 0.3159, 0.813]]}, "structure_after_r2scan": {"lattice_angstrom": [[11.361, 0.0, 0.0], [0.0, 11.361, 0.0], [0.0, 0.0, 33.185]], "sites_fractional": [["Ge", 0.9841, 0.9595, 0.4294], ["Ge", 0.214, 0.2165, 0.4293], ["Ge", 0.0102, 0.5284, 0.4177], ["Ge", 0.2313, 0.7177, 0.422], ["Ge", 0.5225, 0.0332, 0.4288], ["Ge", 0.7377, 0.2436, 0.426], ["Ge", 0.4956, 0.4966, 0.4275], ["Ge", 0.7551, 0.7635, 0.4279], ["Ge", 0.1255, 0.3735, 0.3862], ["Ge", 0.3676, 0.122, 0.3864], ["Ge", 0.127, 0.8694, 0.3843], ["Ge", 0.378, 0.6187, 0.3826], ["Ge", 0.6163, 0.3703, 0.3843], ["Ge", 0.8809, 0.1207, 0.3903], ["Ge", 0.6175, 0.8787, 0.3878], ["Ge", 0.8576, 0.6275, 0.3812], ["Ge", 0.9997, 0.2456, 0.3439], ["Ge", 0.2491, 0.9967, 0.3421], ["Ge", 0.996, 0.7492, 0.3415], ["Ge", 0.2513, 0.4949, 0.3415], ["Ge", 0.4925, 0.2468, 0.342], ["Ge", 0.7504, 0.001, 0.3446], ["Ge", 0.4997, 0.752, 0.3426], ["Ge", 0.7422, 0.4928, 0.3411], ["Ge", 0.125, 0.125, 0.2996], ["Ge", 0.375, 0.375, 0.2996], ["Ge", 0.125, 0.625, 0.2996], ["Ge", 0.375, 0.875, 0.2996], ["Ge", 0.625, 0.125, 0.2996], ["Ge", 0.875, 0.375, 0.2996], ["Ge", 0.625, 0.625, 0.2996], ["Ge", 0.875, 0.875, 0.2996], ["Ge", 0.0, 0.0, 0.2568], ["Ge", 0.25, 0.25, 0.2568], ["Ge", 0.0, 0.5, 0.2568], ["Ge", 0.25, 0.75, 0.2568], ["Ge", 0.5, 0.0, 0.2568], ["Ge", 0.75, 0.25, 0.2568], ["Ge", 0.5, 0.5, 0.2568], ["Ge", 0.75, 0.75, 0.2568], ["Ge", 0.125, 0.375, 0.214], ["Ge", 0.375, 0.125, 0.214], ["Ge", 0.125, 0.875, 0.214], ["Ge", 0.375, 0.625, 0.214], ["Ge", 0.625, 0.375, 0.214], ["Ge", 0.875, 0.125, 0.214], ["Ge", 0.625, 0.875, 0.214], ["Ge", 0.875, 0.625, 0.214], ["Ge", 0.0, 0.25, 0.1712], ["Ge", 0.25, 0.0, 0.1712], ["Ge", 0.0, 0.75, 0.1712], ["Ge", 0.25, 0.5, 0.1712], ["Ge", 0.5, 0.25, 0.1712], ["Ge", 0.75, 0.0, 0.1712], ["Ge", 0.5, 0.75, 0.1712], ["Ge", 0.75, 0.5, 0.1712], ["Ge", 0.125, 0.125, 0.1284], ["Ge", 0.375, 0.375, 0.1284], ["Ge", 0.125, 0.625, 0.1284], ["Ge", 0.375, 0.875, 0.1284], ["Ge", 0.625, 0.125, 0.1284], ["Ge", 0.875, 0.375, 0.1284], ["Ge", 0.625, 0.625, 0.1284], ["Ge", 0.875, 0.875, 0.1284], ["Ge", 0.0054, 0.9985, 0.0866], ["Ge", 0.2529, 0.2521, 0.087], ["Ge", 0.9933, 0.5044, 0.0847], ["Ge", 0.2519, 0.7528, 0.0855], ["Ge", 0.499, 0.9983, 0.0856], ["Ge", 0.7494, 0.2554, 0.083], ["Ge", 0.5034, 0.4956, 0.0847], ["Ge", 0.7456, 0.7519, 0.0842], ["Ge", 0.1297, 0.3805, 0.0462], ["Ge", 0.3784, 0.1274, 0.0449], ["Ge", 0.1391, 0.8891, 0.0427], ["Ge", 0.3745, 0.6209, 0.0449], ["Ge", 0.629, 0.3834, 0.0362], ["Ge", 0.8902, 0.128, 0.0441], ["Ge", 0.6075, 0.8625, 0.0392], ["Ge", 0.8676, 0.6317, 0.0395], ["Ge", 0.0383, 0.2337, 0.0052], ["Ge", 0.2496, 0.0294, 0.9958], ["Ge", 0.0097, 0.7615, 0.0062], ["Ge", 0.2237, 0.5292, 0.0029], ["Ge", 0.5166, 0.2287, 0.0014], ["Ge", 0.7263, 0.0244, 0.014], ["Ge", 0.4893, 0.7232, 0.9949], ["Ge", 0.7234, 0.539, 0.9927], ["Al", 0.3613, 0.0963, 0.5024], ["Al", 0.553, 0.053, 0.7987], ["Si", 0.6469, 0.8045, 0.6994], ["O", 0.1571, 0.9373, 0.7748], ["O", 0.4731, 0.8719, 0.8913], ["O", 0.2932, 0.8042, 0.8636], ["Al", 0.1084, 0.0591, 0.4979], ["O", 0.5157, 0.5552, 0.6414], ["O", 0.9846, 0.8876, 0.6271], ["O", 0.2214, 0.4075, 0.7577], ["O", 0.7797, 0.5058, 0.9448], ["O", 0.1352, 0.7011, 0.7163], ["O", 0.5456, 0.7452, 0.7289], ["Al", 0.2432, 0.8033, 0.5854], ["Al", 0.7474, 0.2684, 0.7757], ["O", 0.2347, 0.1465, 0.769], ["Al", 0.214, 0.11, 0.5832], ["Al", 0.4397, 0.5596, 0.8209], ["Si", 0.8741, 0.5703, 0.9145], ["Al", 0.0544, 0.5031, 0.5066], ["Al", 0.5098, 0.4062, 0.7375], ["O", 0.6867, 0.2313, 0.6527], ["O", 0.7626, 0.3122, 0.4722], ["Si", 0.2699, 0.2902, 0.7787], ["O", 0.095, 0.1358, 0.4507], ["O", 0.7636, 0.8954, 0.624], ["Al", 0.5296, 0.2472, 0.6564], ["O", 0.0202, 0.9318, 0.4842], ["O", 0.9297, 0.1946, 0.8979], ["O", 0.5174, 0.1817, 0.8257], ["Si", 0.9791, 0.3921, 0.7853], ["O", 0.2262, 0.9555, 0.6002], ["O", 0.627, 0.0705, 0.5916], ["Si", 0.4923, 0.0162, 0.7042], ["Al", 0.3326, 0.8451, 0.9187], ["O", 0.6077, 0.6348, 0.9778], ["O", 0.169, 0.8004, 0.9293], ["O", 0.3629, 0.6881, 0.5904], ["O", 0.8127, 0.851, 0.8136], ["Si", 0.205, 0.7552, 0.6738], ["O", 0.846, 0.3691, 0.7977], ["O", 0.8034, 0.2709, 0.5763], ["O", 0.8146, 0.2619, 0.7252], ["O", 0.7178, 0.8776, 0.8972], ["Si", 0.0404, 0.8685, 0.9215], ["Si", 0.599, 0.9469, 0.8866], ["Al", 0.8258, 0.8033, 0.8686], ["O", 0.3187, 0.1366, 0.8882], ["O", 0.4127, 0.3082, 0.7702], ["Al", 0.096, 0.0852, 0.7908], ["O", 0.1425, 0.6042, 0.8829], ["O", 0.3067, 0.7598, 0.4649], ["O", 0.1287, 0.327, 0.8941], ["O", 0.2779, 0.4755, 0.6267], ["O", 0.9369, 0.5962, 0.6784], ["Al", 0.4371, 0.8457, 0.8381], ["O", 0.1444, 0.6898, 0.7967], ["Al", 0.2139, 0.2187, 0.8674], ["Al", 0.8347, 0.4202, 0.4976], ["Al", 0.8031, 0.7679, 0.7692], ["O", 0.2857, 0.5549, 0.8238], ["Al", 0.3039, 0.9942, 0.7633], ["O", 0.6134, 0.3424, 0.7753], ["O", 0.8493, 0.6966, 0.6002], ["O", 0.2967, 0.2346, 0.4785], ["Si", 0.0499, 0.2125, 0.6593], ["O", 0.396, 0.3642, 0.5339], ["O", 0.9732, 0.3239, 0.9696], ["O", 0.9513, 0.7427, 0.7547], ["O", 0.2815, 0.2511, 0.605], ["Al", 0.9342, 0.3487, 0.5841], ["O", 0.1659, 0.7368, 0.6267], ["Al", 0.1695, 0.5276, 0.7861], ["O", 0.2579, 0.2978, 0.8262], ["Al", 0.681, 0.2086, 0.5976], ["O", 0.7078, 0.6482, 0.7762], ["Al", 0.9858, 0.3172, 0.9187], ["Si", 0.6264, 0.5568, 0.6694], ["O", 0.1135, 0.6264, 0.4416], ["O", 0.765, 0.5443, 0.5226], ["O", 0.1431, 0.1382, 0.9816], ["O", 0.0282, 0.2626, 0.7707], ["O", 0.5498, 0.6777, 0.5378], ["O", 0.0871, 0.3584, 0.5936], ["Al", 0.3673, 0.5967, 0.6352], ["O", 0.9282, 0.2856, 0.6478], ["O", 0.3928, 0.7497, 0.9558], ["O", 0.4741, 0.1118, 0.6698], ["O", 0.7413, 0.4719, 0.6584], ["O", 0.7299, 0.1219, 0.7939], ["Al", 0.2167, 0.6844, 0.8448], ["O", 0.133, 0.6639, 0.9944], ["O", 0.9516, 0.4799, 0.4647], ["O", 0.1729, 0.8926, 0.6823], ["Al", 0.8519, 0.5818, 0.6382], ["O", 0.4923, 0.423, 0.8382], ["O", 0.4775, 0.5417, 0.7686], ["O", 0.727, 0.7491, 0.4787], ["O", 0.5952, 0.5564, 0.4606], ["O", 0.4776, 0.0301, 0.4787], ["Si", 0.9898, 0.0836, 0.8779], ["Al", 0.0912, 0.4632, 0.8721], ["Al", 0.0997, 0.7959, 0.7605], ["O", 0.369, 0.9612, 0.7184], ["O", 0.6408, 0.1314, 0.992], ["O", 0.0658, 0.4479, 0.8208], ["O", 0.1142, 0.1224, 0.5436], ["O", 0.4931, 0.3505, 0.6911], ["O", 0.9948, 0.6434, 0.5262], ["O", 0.0968, 0.1214, 0.8441], ["Al", 0.9972, 0.624, 0.7223], ["O", 0.0222, 0.1327, 0.6981], ["Al", 0.623, 0.9432, 0.6175], ["O", 0.1521, 0.3103, 0.6665], ["Al", 0.8753, 0.594, 0.5582], ["Al", 0.4233, 0.1121, 0.9234], ["O", 0.6861, 0.6909, 0.6702], ["O", 0.0151, 0.5028, 0.7549], ["Si", 0.3162, 0.3779, 0.4949], ["O", 0.3611, 0.1259, 0.5531], ["Al", 0.2793, 0.849, 0.5049], ["O", 0.2259, 0.5165, 0.9507], ["Al", 0.9397, 0.1727, 0.7377], ["O", 0.5587, 0.0556, 0.7453], ["O", 0.2498, 0.9948, 0.4907], ["O", 0.8899, 0.4927, 0.5979], ["Al", 0.011, 0.8069, 0.5231], ["Al", 0.6485, 0.6345, 0.5016], ["O", 0.1921, 0.4428, 0.5009], ["O", 0.5949, 0.9504, 0.8366], ["O", 0.9779, 0.6286, 0.9414], ["O", 0.9486, 0.0541, 0.7734], ["O", 0.4819, 0.7054, 0.823], ["O", 0.5658, 0.0635, 0.9112], ["O", 0.5803, 0.9171, 0.6772], ["O", 0.6497, 0.1193, 0.4357], ["Al", 0.1132, 0.9563, 0.6387], ["O", 0.5311, 0.2802, 0.603], ["O", 0.3298, 0.6884, 0.676], ["Si", 0.8752, 0.8447, 0.6015], ["O", 0.3794, 0.4299, 0.4549], ["O", 0.4027, 0.9622, 0.8023], ["O", 0.4392, 0.2308, 0.957], ["O", 0.161, 0.8055, 0.5376], ["O", 0.7515, 0.8478, 0.7277], ["O", 0.1001, 0.1134, 0.6277], ["O", 0.9021, 0.8603, 0.5537], ["O", 0.8907, 0.0179, 0.8538], ["O", 0.972, 0.8577, 0.9652], ["O", 0.9527, 0.4079, 0.5322], ["Al", 0.1338, 0.6397, 0.937], ["Al", 0.7951, 0.3172, 0.6726], ["Si", 0.5852, 0.6298, 0.7538], ["O", 0.3802, 0.8472, 0.5436], ["Si", 0.4724, 0.7583, 0.5665], ["Si", 0.1991, 0.3611, 0.6228], ["O", 0.8155, 0.6503, 0.8805], ["O", 0.9742, 0.8157, 0.8835], ["O", 0.5406, 0.8286, 0.6001], ["O", 0.9464, 0.4536, 0.8946], ["Al", 0.407, 0.2634, 0.5732], ["O", 0.0606, 0.0072, 0.9116], ["Al", 0.8296, 0.0098, 0.8071], ["O", 0.3319, 0.9881, 0.9504], ["O", 0.8933, 0.8349, 0.4268], ["O", 0.6127, 0.5263, 0.7177], ["Si", 0.5078, 0.3111, 0.81]]}, "definitions": "The barrier for holes is the channel's valence edge less the insulator's, and that for electrons is the insulator's conduction edge less the channel's. By our own rule, the glass's valence edge passes over one filled level for every 20 anions, which in oxides usually puts it 0.2 to 0.7 eV under the highest, and with nitrogen can put it further. Its conduction edge passes over up to as many empty levels that are spread over fewer than ten atoms.", "run_times": ["r²SCAN and HSE06 on the channel's crystal in our DFT code (8 atoms): 44 s on 16 vCPUs (Intel Xeon).", "melt, quench and vibrations of the glass with PET-MAD, 6 runs (122 atoms): 1,939 to 2,261 s each on 4 vCPUs (AMD EPYC, Intel Xeon).", "r²SCAN relaxation of the glass in our DFT code, 6 runs (122 atoms): 97 to 336 s each on 16 vCPUs (AMD EPYC, Intel Xeon).", "levels of the glass in our DFT code, once with HSE06 and twice with dielectric-dependent PBE0, 6 runs (122 atoms): 254 to 381 s each on 16 vCPUs (Intel Xeon).", "melt and quench of the insulator on the channel with PET-MAD, 10 runs (255 atoms): 656 to 3,814 s each on 16 vCPUs (AMD EPYC, Intel Xeon).", "r²SCAN relaxation of the stack in our DFT code, 10 runs (255 atoms): 214 to 877 s each on 16 vCPUs (AMD EPYC, Intel Xeon)."]}